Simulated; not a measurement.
{"formula": "Mg2VNi9", "space_group": "P4/mmm", "property": "magnetic moments under pressure", "method": {"name": "r²SCAN, from cells of slightly less and more volume with the shape and atoms relaxed, at 0 K", "program": "dft", "known_error": "In our tests of r²SCAN on three strongly magnetic metals, the net moment's fall with pressure was within 12% of the measured one in two of them, but three times too small in YFe₂, and in 29 crystals whose d ln m/d ln V was 1 or more, another meta-GGA found no magnetic order in half, and typically differed by a factor of two in the rest."}, "notes": ["The remaining notes are on the crystal's structure and ground state.", "r²SCAN can give a metal moments that are too large, or that the real one lacks, and can choose the wrong order."], "caution": "The crystal's structure or ground state is in some doubt; see the notes after the results.", "values": {"log_moment_slope_with_log_volume": 1.13, "hydrostatic_bulk_modulus_GPa": 173}, "structure": {"cell": {"a": 3.57, "c": 10.73}, "sites": [["Mg", "2g", 0, 0, 0.3305], ["V", "1a", 0, 0, 0], ["Ni", "1c", 0.5, 0.5, 0], ["Ni", "2e", 0, 0.5, 0.5], ["Ni", "2h", 0.5, 0.5, 0.3297], ["Ni", "4i", 0, 0.5, 0.1568]], "relaxed_in": "r²SCAN", "starting_structure": "a calculated one, made by putting other elements into a structure from the Materials Project or the Crystallography Open Database and relaxing it with the learned potential PET-OMat"}, "ground_state": {"method": "r²SCAN", "program": "dft", "energy_above_hull_meV_per_atom": 39, "magnetic_order": "ferromagnetic", "kind_of_order_is_decided_in_this_method": false}, "notes_on_the_results": {"notes": ["With 2% less and more volume (steps of 0.02 in ln V), and the shape and atoms relaxed, in the same magnetic order, the pressure changes by +3.64 and −3.30 GPa, which is a bulk modulus of 173 GPa. Each 1% of volume changes a by 0.33% and c by 0.34%.", "The integral of the spin density's size, which is 0.33 μB per atom, changes by −2.19% when squeezed and by +2.32% when stretched, so d ln m/d ln V is 1.13. The net moment changes by −0.004 and +0.003 μB per formula unit.", "The remaining notes are on the crystal's structure and ground state.", "The magnetic order is undecided, since the lowest states are too close to rank with confidence."]}, "run_times": {"this_property": ["r²SCAN relaxation in a fixed cell, 5 runs (12 atoms, 600 k-points, spin-polarised): from 23 s (1 step) to 74 s (4 steps) on 16 vCPUs (Intel Xeon), summing to 4.4 min."]}}